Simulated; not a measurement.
{"formula": "Fe2(SeO3)3", "space_group": "P6_3/m", "property": "electric field gradients and quadrupole couplings", "method": {"name": "r²SCAN+U (U = 2.5 eV on Fe)", "program": "dft", "known_error": "In our tests on 74 crystals, none a known magnet or with a U, 83 quadrupole couplings lay typically 10% from the measured ones, but small ones can be far off, and in four salts with nearly degenerate d orbitals Fe's Mössbauer splittings were mostly 1.6 to 3 times too large."}, "notes": ["The gradients are for atoms at rest. Vzz is the tensor's principal value of largest size. A coupling is the size of eQVzz/h, for the isotope's tabulated quadrupole moment Q (Stone, IAEA, INDC(NDS)-0833, 2021). A site's number counts its element's sites in the structure's order.", "The gradients are those of the magnetic state, whose order, uneven filling of the orbitals or slight distortion can give a site a gradient or an asymmetry that the structure's symmetry forbids. Where it makes a site's atoms differ, the largest is given. An NQR line leaves out the hyperfine field of that order, which would split it.", "The remaining notes are on the crystal's structure and ground state.", "In our tests on oxides, the gap in r²SCAN with a U missed measured ones by 0.5 eV on average, and was about as often too wide as too narrow.", "r²SCAN+U can choose the wrong magnetic order, or give one to a crystal that really has none."], "values": {"sites": {"Fe": {"Vzz_1e21_V_per_m2": 1.19, "asymmetry": 0.0}, "Se": {"Vzz_1e21_V_per_m2": -36.3, "asymmetry": 0.04}, "O1": {"Vzz_1e21_V_per_m2": 13.5, "asymmetry": 0.34, "Vzz_axis": "at right angles to c (towards a neighbouring Se)", "isotope": "17O", "quadrupole_coupling_size_MHz": 8.34, "highest_NQR_line_MHz": 2.45}, "O2": {"Vzz_1e21_V_per_m2": 14.7, "asymmetry": 0.14, "Vzz_axis": "towards a neighbouring Se", "isotope": "17O", "quadrupole_coupling_size_MHz": 9.09, "highest_NQR_line_MHz": 2.72}}}, "structure": {"cell": {"a": 7.942, "c": 7.371}, "sites": [["Fe", "4f", "1/3", "2/3", 0.0467], ["Se", "6h", 0.3056, 0.0331, 0.25], ["O", "6h", 0.1203, 0.5221, 0.25], ["O", "12i", 0.1781, 0.7599, 0.5706]], "relaxed_in": "r²SCAN+U (U = 2.5 eV on Fe)", "starting_structure": "a measured one from the Crystallography Open Database"}, "ground_state": {"method": "r²SCAN+U", "program": "dft", "energy_above_hull_meV_per_atom": 0, "magnetic_order": "antiferromagnetic"}, "notes_on_the_results": {"notes": ["By Löwdin's projections, O1's p orbital along the axis of Vzz holds 1.43 electrons, and the two across it 1.80 each on average; O2's p orbital along the axis of Vzz holds 1.42 electrons, and the two across it 1.81 each on average. These counts move charge from anions to cations, so they compare only between sites with like neighbours, and to about 0.03 electron. In our tests such counts followed large changes of a gradient, but not always those of about 10%."]}, "run_times": {"this_property": ["r²SCAN+U single point with electric field gradients (28 atoms, 5×5×5 k-mesh, spin-polarised): 28 s on 16 vCPUs (AMD EPYC).", "r²SCAN+U single point (28 atoms, 5×5×5 k-mesh, spin-polarised): 46 s on 16 vCPUs (AMD EPYC).", "Together these used 20 vCPU-minutes."]}}